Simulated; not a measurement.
{"formula": "Tb3GaO6", "space_group": "Cmc2_1", "property": "surface energy and band edges", "of": {"face": "(1 1 1)", "terminations": ["half a plane of GaO, with Tb at 0.56 Å beneath it as cut", "half a plane of GaO, with O at 0.30 Å beneath it as cut"]}, "method": {"name": "r²SCAN on a slab, with HSE06 for the band edges that are marked so", "program": "our DFT code", "known_error": "We haven't tested such a face's values against measurement."}, "notes": ["The surface stress is rough: in our test on one face of a metal, it went from 0.8 to 1.9 N/m with the mesh and the thickness.", "The cut leaves half of one plane on each side, and a face that ends in a whole plane can have very different values.", "The cut breaks 12.7 Tb–O (2.21 to 2.58 Å) and 4.0 Ga–O (1.84 to 1.87 Å) bonds per nm², for the two new faces together.", "The slab's two sides differ, so its energy and stress are their means, and any pair of numbers is in the order of the terminations.", "The slab is bare and stoichiometric. A learned potential (PET-OMat) chose its cut and starting positions, from which r²SCAN relaxed it, with its middle held. A reconstruction may have been missed.", "The remaining notes are on the crystal's structure and ground state.", "Tb is calculated as trivalent, with its 4f electrons held in the core, so their moment and levels are left out. Its PAW file is pslibrary's, regenerated with an added f projector that was set by agreement with VASP.", "Tb's filled 4f level can really lie above the anions' bands, and narrow the gap greatly.", "The gap in r²SCAN is usually too narrow, unless a real 4f level lies inside it."], "caution": "Some of these results are doubtful; see the notes after them.", "structure": {"cell": {"a": 8.885, "b": 11.135, "c": 5.429}, "sites": [["Tb", "4a", 0, 0.1026, 0], ["Tb", "8b", 0.1929, 0.3946, 0.0473], ["Ga", "4a", 0, 0.3071, 0.5786], ["O", "4a", 0, 0.2841, 0.2439], ["O", "4a", 0, 0.4606, 0.7187], ["O", "8b", 0.1573, 0.237, 0.7549], ["O", "8b", 0.1601, 0.0158, 0.2747]], "relaxed_in": "r²SCAN", "starting_structure": "a measured one from the Crystallography Open Database", "slab": {"atoms": 200, "thickness_A": 21.4, "surface_cell": {"a": 8.96, "b": 14.25, "gamma": 100.2}}}, "values": {"mean_surface_energy_J_per_m2": 1.73, "ionisation_energy_eV": null, "electron_affinity_eV": null, "mean_tensile_surface_stress_averaged_over_directions_N_per_m": 0.2, "outer_atoms_move_out_from_slab_middle_A": [{"Ga": -0.13, "O": -0.09}, {"Ga": -0.11, "O": -0.16}]}, "ground_state": {"method": "r²SCAN", "program": "our DFT code", "energy_above_hull_meV_per_atom": 0, "magnetic_order_without_4f_moments": "none"}, "notes_on_the_results": {"notes": ["Once relaxed, the slab seems to have an electric field inside, which tilts its levels from one face to the other. So its levels are unreliable, and aren't given as values.", "Relaxing forms new Ga–O bonds of 1.80 Å in place of severed ones.", "It moves O atoms by up to 2.0 Å, so the values are of a face that has rearranged, and may no longer end as it was cut.", "The slab has next to no gap, because its faces have states of their own or charge passes between them. Moments or a larger reconstruction could open a gap and lower the energy.", "Another cut of this face, which the learned potential puts about as low or lower, wasn't calculated to the end or failed a check."]}, "run_times": {"this_property": ["The learned potential PET-OMat, first guess at the structure, which DFT may not use (20 atoms): 9 s on 4 vCPUs (Intel Xeon).", "The learned potential PET-OMat, screening and relaxations of candidate slabs, 4 runs (at most 128 atoms): from 80 s (1 face) to 8.0 min (13 faces) on 16 vCPUs, summing to 17 min.", "Our DFT code, r²SCAN relaxation in a fixed cell (40 atoms, 9 k-points, cell with vacuum, 5 steps): 52 s on 4 vCPUs (Intel Xeon 6975P-C).", "Our DFT code, r²SCAN relaxation in a fixed cell, 7 runs (cell with vacuum): from 18 s (40 atoms, 6 k-points, 6 steps) to 18 min (200 atoms, 15 k-points, 6 steps) on 16 vCPUs, summing to 32 min.", "Our DFT code, r²SCAN single point, 9 runs: from 13 s (20 atoms, 60 k-points) to 69 s (40 atoms, 12 k-points, cell with vacuum) on 4 vCPUs, summing to 4.5 min.", "Our DFT code, r²SCAN single point, 14 runs: from 14 s (40 atoms, 36 k-points) to 16 min (200 atoms, 28 k-points, cell with vacuum) on 16 vCPUs (AMD EPYC), summing to 61 min.", "Our DFT code, r²SCAN single point with band energies, 3 runs (cell with vacuum): from 54 s (60 atoms, 12 k-points, bands at 22 k-points) to 20 min (200 atoms, 28 k-points, bands at 17 k-points) on 16 vCPUs (AMD EPYC), summing to 22 min.", "Our DFT code, r²SCAN single point with band energies (20 atoms, 36 k-points, bands at 1 k-point): 14 s on 4 vCPUs (AMD EPYC).", "Our DFT code, HSE06 single point with band energies (20 atoms, 36 k-points, bands at 1 k-point): 1.7 min on 16 vCPUs (AMD EPYC).", "Our DFT code, HSE06 single point, 2 runs (40 atoms, 6 k-points, cell with vacuum): 9.1 to 9.2 min each on 16 vCPUs.", "Our DFT code, HSE06 single point (120 atoms, 6 k-points, cell with vacuum): 4.5 h on 32 vCPUs (Intel Xeon).", "Together these used 185 vCPU-hours.", "These runs were for 6 cuts of its faces together."]}}